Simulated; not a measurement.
{"formula": "C10H14Cl2N4O7P2", "space_group": "C2/c", "property": "point defect", "of": {"defect": "C vacancy", "site_is_one_of": [["C", "8f", 0.1222, 0.1736, 0.4041], ["C", "8f", 0.123, 0.2126, 0.1937], ["C", "8f", 0.1276, 0.2993, 0.4312], ["C", "8f", 0.1315, 0.334, 0.2214], ["C", "8f", 0.1325, 0.3783, 0.3411]]}, "method": {"name": "HSE06 supercell at one k-point, with the atoms held where r²SCAN+rVV10 left them after a search in PBEsol, and corrected for its size", "program": "VASP 6.6.1, with our DFT code for the band gap and the permittivities, and pydefect 0.10.1 for the correction"}, "notes": ["Only the nearest neighbours are listed, so longer bonds may be left out.", "The remaining notes are on the crystal's structure and ground state.", "In a crystal of molecules, the gap in r²SCAN+rVV10 was typically 35 to 45% narrower than by G₀W₀ in our tests."], "caution": "Some of these results are doubtful; see the notes after them.", "structure": {"cell": {"a": 16.771, "b": 11.08, "c": 11.107, "beta": 129.59}, "sites": [["C", "8f", 0.1222, 0.1736, 0.4041], ["C", "8f", 0.123, 0.2126, 0.1937], ["C", "8f", 0.1276, 0.2993, 0.4312], ["C", "8f", 0.1315, 0.334, 0.2214], ["C", "8f", 0.1325, 0.3783, 0.3411], ["H", "8f", 0.1041, 0.0445, 0.2515], ["H", "8f", 0.1249, 0.0013, 0.4709], ["H", "8f", 0.119, 0.1731, 0.1008], ["H", "8f", 0.1096, 0.1125, 0.5664], ["H", "8f", 0.129, 0.3298, 0.5253], ["H", "8f", 0.1374, 0.475, 0.3605], ["H", "8f", 0.2277, 0.3175, 0.8852], ["P", "8f", 0.1023, 0.1914, 0.7986], ["O", "4e", 0, 0.7415, 0.25], ["O", "8f", 0.0682, 0.0935, 0.6807], ["O", "8f", 0.1573, 0.2962, 0.7824], ["O", "8f", 0.1662, 0.148, 0.9651], ["N", "8f", 0.1213, 0.0909, 0.4892], ["N", "8f", 0.1182, 0.1363, 0.2837], ["Cl", "8f", 0.1421, 0.4304, 0.1105]], "relaxed_in": "r²SCAN+rVV10", "starting_structure": "a measured one from the Crystallography Open Database"}, "values": {"host_band_gap_eV": 3.61, "stable_charges": [2, 1, 0, -1], "further_charges_may_be_stable": true, "transition_levels": [{"charges": "+2/+1", "above_valence_band_eV": 1.08, "below_conduction_band_eV": 2.53}, {"charges": "+1/0", "above_valence_band_eV": 1.17, "below_conduction_band_eV": 2.44}, {"charges": "0/-1", "above_valence_band_eV": 2.63, "below_conduction_band_eV": 0.98}]}, "ground_state": {"method": "r²SCAN+rVV10", "program": "our DFT code", "energy_above_hull_meV_per_atom": 172, "magnetic_order": "none"}, "notes_on_the_results": {"notes": ["Charges from +2 to −2 were calculated, in a supercell of 78 atoms whose images lie 10.1 Å apart. There, at one mean-value k-point, away from Γ, VASP relaxed 18 defect structures with PBEsol, and then, with r²SCAN+rVV10, the best at each charge that the defect held. A relaxation stops, often at its first step in the second functional, once it is predicted to gain under 4 meV more in the first or 8 meV in the second, and that gain is counted. One that runs out of steps may have up to 50 meV left. The size correction (after Kumagai and Oba) uses a static permittivity of 3.9 to 4.7 by axis. Of the five sites that C has, only three were calculated.", "VASP then ran HSE06 on four of the defect's structures and on the perfect cell, with the atoms held. Those are the states that were stable in r²SCAN or might become so, and the hybrid hasn't tested any other charge. The valence-band top is the perfect cell's highest level, moved by r²SCAN's step from its k-point to the true top, and the gap of 3.6 eV is HSE06's by our DFT code.", "As the Fermi level rises through the gap, the defect's charge seems to go from +2 to +1, then 0, then −1. (+2/+1) lies 1.08 eV above the valence-band top and 2.53 eV below the conduction-band bottom. (+1/0) lies 1.17 eV above the valence-band top and 2.44 eV below the conduction-band bottom. (0/−1) lies 2.63 eV above the valence-band top and 0.98 eV below the conduction-band bottom.", "Counting from the valence-band top, the study from r²SCAN+rVV10's energies, in the same gap, has (+2/0) at 0.97 eV; (0/−1) at 2.50 eV.", "At a charge of 0, one H atom nearby moves 1.5 Å towards the site, and then has 1 N at 1.08 Å, and one C and one N have formed a bond of 1.29 Å. At a charge of −1, with one unpaired electron and 74% of the atoms' spin on two N and one C, one H atom nearby moves 1.7 Å, into the empty site, and then has 1 N at 1.06 Å, and one C and one N have formed a bond of 1.33 Å. At a charge of +1, with one unpaired electron and 80% of the atoms' spin on two N and one C, one H atom nearby moves 2.3 Å away from the site, and then has 1 O at 0.99 Å, and 5 atoms have between them formed 1 H–O bond of 0.99 Å, 1 C–N bond of 1.36 Å and 1 N–N bond of 1.37 Å. At a charge of +2, one H atom nearby moves 2.3 Å away from the site, and then has 1 O at 0.98 Å, while 2 other H atoms move 1.2 to 1.3 Å, and 7 atoms have between them formed 2 H–O bonds of 0.98 to 1.03 Å, 1 N–N bond of 1.32 Å and 1 C–N bond of 1.34 Å.", "At a charge of +2, HSE06 leaves a force of 1.0 eV/Å, net of any in the perfect cell, on an atom, so that state might gain up to some tenths of an eV by relaxing.", "At a charge of −2 at least one starting structure didn't settle, or rearranged the whole cell, and is left out. It didn't settle on every site, so a lower one may have been missed.", "The study in r²SCAN has these doubts, which the hybrid hasn't tested. A separate search, for the crystal's doping limits, found this defect lower, with a formation energy at the valence-band top of 2.77 eV at a charge of −1 and 6.03 eV at −2, though perhaps on another site. So a stable charge or a level may be missing or wrong here.", "The charge +1 is stable by only 0.04 eV, which is within this method's error, so it may not be stable at all. HSE06 often makes so wide a gap too narrow, by a few tenths of an eV or, in the widest, by over 2 eV, so levels may lie further from one edge or both than is given, and one just inside the true gap may be missed."], "on_the_method": {"known_error": "This sort of defect wasn't checked systematically, but donors' levels deeper than 0.1 eV were 0.3 eV from measured ones on average, and anion vacancies' 0.5 eV."}}, "run_times": {"this_property": ["Our DFT code, r²SCAN single point, 2 runs (78 atoms): 9 s (16 k-points) and 25 s (60 k-points) on 16 vCPUs (Intel Xeon).", "Our DFT code, r²SCAN single point with band energies, 3 runs (78 atoms): from 20 s (3×3×3 k-mesh, bands at 4 k-points) to 31 s (16 k-points, bands at 25 k-points) on 16 vCPUs (Intel Xeon), summing to 77 s.", "Our DFT code, HSE06 single point with band energies (78 atoms, 16 k-points, bands at 1 k-point): 4.8 min on 32 vCPUs (Intel Xeon).", "Our DFT code, r²SCAN DFPT Γ-point phonons, permittivity and Born charges with their ground state (78 atoms, 24 k-points, further k-points of its own for the field's response): 9.4 min on 16 vCPUs (Intel Xeon).", "pydefect, finite-size charge corrections, 23 runs: 2 to 3 s each on 4 vCPUs, summing to 53 s.", "Its runs, timed or not, include those on the perfect crystal, and the semilocal search for the defect's structures."]}}